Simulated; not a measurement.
{"formula": "Sc6Ge2TeS3", "space_group": "C2/m", "property": "electric field gradients and quadrupole couplings", "method": {"name": "r²SCAN", "program": "dft", "known_error": "In our tests on 74 crystals, 83 quadrupole couplings of various elements lay typically 10% from the measured ones, and within 25% four times in five, though small ones can be far off."}, "notes": ["The gradients are for atoms at rest. Vzz is the tensor's principal value of largest size. A coupling is the size of eQVzz/h, for the isotope's tabulated quadrupole moment Q (Stone, IAEA, INDC(NDS)-0833, 2021). A site's number counts its element's sites in the structure's order.", "Spin–orbit coupling is left out, which can move the gradients at and beside Te. In our tests it moved some heavy elements' by next to nothing, and Bi's in Bi₂Se₃ by over half."], "caution": "Some of these results are doubtful; see the notes after them.", "structure": {"cell": {"a": 16.748, "b": 3.83, "c": 7.746, "beta": 103.15}, "sites": [["Sc", "4i", 0.1677, 0, 0.5836], ["Sc", "4i", 0.1758, 0, 0.0977], ["Sc", "4i", 0.4964, 0, 0.7195], ["Ge", "4i", 0.3328, 0, 0.6645], ["Te", "2a", 0, 0, 0], ["S", "2c", 0, 0, 0.5], ["S", "4i", 0.336, 0, 0.1646]], "relaxed_in": "r²SCAN", "starting_structure": "a calculated one from the Alexandria database"}, "values": {"sites": {"Sc1": {"Vzz_1e21_V_per_m2": 0.48, "asymmetry": 0.39, "Vzz_axis": "at 56° to its shortest bond (to Ge)", "isotope": "45Sc", "quadrupole_coupling_size_MHz": 2.57, "highest_NQR_line_MHz": 0.542}, "Sc2": {"Vzz_1e21_V_per_m2": 0.83, "asymmetry": 0.68, "Vzz_axis": "along its bonds to S and Te", "isotope": "45Sc", "quadrupole_coupling_size_MHz": 4.44, "highest_NQR_line_MHz": 0.904}, "Sc3": {"Vzz_1e21_V_per_m2": -0.57, "asymmetry": 0.58, "Vzz_axis": "towards a neighbouring Ge", "isotope": "45Sc", "quadrupole_coupling_size_MHz": 3.01, "highest_NQR_line_MHz": 0.624}, "Ge": {"Vzz_1e21_V_per_m2": -1.25, "asymmetry": 0.36, "isotope": "73Ge", "quadrupole_coupling_size_MHz": 5.93, "highest_NQR_line_MHz": 0.978}, "Te": {"Vzz_1e21_V_per_m2": 3.2, "asymmetry": 0.08}, "S1": {"Vzz_1e21_V_per_m2": -1.5, "asymmetry": 0.82, "isotope": "33S", "quadrupole_coupling_size_MHz": 2.51, "highest_NQR_line_MHz": 1.39}, "S2": {"Vzz_1e21_V_per_m2": -1.5, "asymmetry": 0.14, "isotope": "33S", "quadrupole_coupling_size_MHz": 2.52, "highest_NQR_line_MHz": 1.26}}}, "ground_state": {"method": "r²SCAN", "program": "dft", "energy_above_hull_meV_per_atom": 52, "magnetic_order": "none"}, "notes_on_the_results": {"notes": ["At Ge, Te, S1 and S2, a coarser mesh of k-points may change the gradient by up to a quarter, or by 0.04 × 10²¹ V/m² where it is small.", "Where the asymmetry is near 1, Vzz's sign and axis say little."]}, "run_times": {"this_property": ["r²SCAN single point with electric field gradients, 2 runs (12 atoms): 15 s (392 k-points) and 25 s (972 k-points) on 16 vCPUs (AMD EPYC)."]}}